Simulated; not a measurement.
{"formula": "Mg2ScTaN4", "space_group": "P2/m", "property": "infrared spectrum", "method": {"name": "r²SCAN, from the harmonic vibrations at Γ and the Born charges", "program": "dft", "known_error": "In our tests of r²SCAN on 200 measured infrared and Raman lines of 41 crystals, half of the frequencies were within 1.6% and nine in ten within 7%, soft ones worst, but no intensity was compared with a measurement."}, "notes": ["By symmetry, the optical modes are 4Ag + 2Bg, seen in Raman spectra alone; and 5Au + 10Bu, seen in infrared spectra alone.", "Only a few kinds of bond are examined in naming a mode's motion, so it may also stretch others.", "The lines are at their harmonic, transverse frequencies, and a negative one is imaginary. Stability away from Γ wasn't calculated. Intensities are areas, averaged over directions and for a mole of the formula as it's written. A relative one has the largest as 100, and is null where symmetry forbids the line. Brackets give the direction of the field that is absorbed. Only the main shares of the kinetic energy are given.", "The values leave out spin–orbit coupling."], "caution": "Some of these results are doubtful; see the notes after them.", "values": {"infrared_active_lines": 15, "strongest_line_cm-1": null, "as_calculated_for_the_unstable_structure": {"strongest_line_cm-1": 306, "its_intensity_km_per_mol": 3094, "total_intensity_km_per_mol": 15464, "highest_polar_longitudinal_frequency_cm-1": 709, "lines": [{"frequency_cm-1": -115, "symmetry": "Au (∥ b)", "relative_intensity": 66, "raman_active": false, "kinetic_energy": "Ta 41%, N 37%, Mg 15%", "motion": "stretches Ta–N"}, {"frequency_cm-1": 121, "symmetry": "Bu (⊥ b)", "relative_intensity": 19, "raman_active": false, "kinetic_energy": "Sc 34%, Ta 32%, Mg 22%"}, {"frequency_cm-1": 182, "symmetry": "Bu (⊥ b)", "relative_intensity": 22, "raman_active": false, "kinetic_energy": "Mg 36%, Ta 29%, Sc 18%"}, {"frequency_cm-1": 239, "symmetry": "Au (∥ b)", "relative_intensity": 0, "raman_active": false, "kinetic_energy": "Sc 58%, Mg 41%"}, {"frequency_cm-1": 248, "symmetry": "Au (∥ b)", "relative_intensity": 22, "raman_active": false, "kinetic_energy": "Mg 89%"}, {"frequency_cm-1": 259, "symmetry": "Bu (⊥ b)", "relative_intensity": 60, "raman_active": false, "kinetic_energy": "Mg 66%, N 25%"}, {"frequency_cm-1": 290, "symmetry": "Bu (⊥ b)", "relative_intensity": 24, "raman_active": false, "kinetic_energy": "Mg 75%"}, {"frequency_cm-1": 306, "symmetry": "Au (∥ b)", "relative_intensity": 100, "raman_active": false, "kinetic_energy": "N 42%, Mg 37%, Sc 18%"}, {"frequency_cm-1": 336, "symmetry": "Bu (⊥ b)", "relative_intensity": 98, "raman_active": false, "kinetic_energy": "N 51%, Mg 29%, Sc 19%"}, {"frequency_cm-1": 395, "symmetry": "Bu (⊥ b)", "relative_intensity": 52, "raman_active": false, "kinetic_energy": "Mg 63%, N 19%"}, {"frequency_cm-1": 425, "symmetry": "Bu (⊥ b)", "relative_intensity": 7, "raman_active": false, "kinetic_energy": "N 45%, Mg 31%, Sc 17%"}, {"frequency_cm-1": 448, "symmetry": "Au (∥ b)", "relative_intensity": 9, "raman_active": false, "kinetic_energy": "N 95%", "motion": "stretches Sc–N"}, {"frequency_cm-1": 464, "symmetry": "Ag", "relative_intensity": null, "raman_active": true, "kinetic_energy": "N 100%", "motion": "stretches Sc–N"}, {"frequency_cm-1": 467, "symmetry": "Bu (⊥ b)", "relative_intensity": 6, "raman_active": false, "kinetic_energy": "N 37%, Mg 31%, Sc 23%"}, {"frequency_cm-1": 469, "symmetry": "Bg", "relative_intensity": null, "raman_active": true, "kinetic_energy": "N 100%", "motion": "stretches Sc–N"}, {"frequency_cm-1": 488, "symmetry": "Bg", "relative_intensity": null, "raman_active": true, "kinetic_energy": "N 100%", "motion": "stretches Ta–N"}, {"frequency_cm-1": 490, "symmetry": "Bu (⊥ b)", "relative_intensity": 12, "raman_active": false, "kinetic_energy": "N 53%, Sc 25%, Mg 16%", "motion": "stretches Sc–N"}, {"frequency_cm-1": 507, "symmetry": "Ag", "relative_intensity": null, "raman_active": true, "kinetic_energy": "N 100%", "motion": "stretches Ta–N"}, {"frequency_cm-1": 607, "symmetry": "Bu (⊥ b)", "relative_intensity": 0, "raman_active": false, "kinetic_energy": "N 97%"}, {"frequency_cm-1": 658, "symmetry": "Ag", "relative_intensity": null, "raman_active": true, "kinetic_energy": "N 100%", "motion": "stretches Sc–N"}, {"frequency_cm-1": 708, "symmetry": "Ag", "relative_intensity": null, "raman_active": true, "kinetic_energy": "N 100%", "motion": "stretches Ta–N"}]}}, "structure": {"cell": {"a": 5.36, "b": 3.119, "c": 5.409, "beta": 109.32}, "sites": [["Mg", "1a", 0, 0, 0], ["Mg", "1f", 0, 0.5, 0.5], ["Sc", "1e", 0.5, 0.5, 0], ["Ta", "1g", 0.5, 0, 0.5], ["N", "2m", 0.265, 0, 0.7409], ["N", "2n", 0.2662, 0.5, 0.2662]], "relaxed_in": "r²SCAN", "starting_structure": "a calculated one from the Alexandria database"}, "ground_state": {"method": "r²SCAN", "program": "dft", "energy_above_hull_meV_per_atom": 24, "magnetic_order": "none"}, "notes_on_the_results": {"notes": ["The second strongest line, at 336 cm⁻¹, is 98% as strong as the strongest, so a small error could make them change places. No line or strength counts as a value, since the structure is unstable.", "The Born charges, as means over directions and each element's atoms, are 2.28 for Mg, 3.66 for Sc, 6.76 for Ta and −3.74 for N. A line's dipole needn't follow from the mean Born charges, since their principal values run from 1.23 to 3.09 for Mg, from 1.76 to 5.23 for Sc, from 4.02 to 8.91 for Ta and from −5.06 to −2.86 for N.", "An imaginary frequency means that in r²SCAN the crystal would distort along that vibration. Moving the atoms along the vibration at 115i cm⁻¹ would lower the space group to P2.", "The remaining notes are on the crystal's structure and ground state.", "At its size, the gap in r²SCAN is typically 20 to 40% too narrow, by our tests, and can be under half the real one."]}, "run_times": {"this_property": ["r²SCAN DFPT Γ-point phonons, permittivity and Born charges with their ground state (8 atoms, 420 k-points, further k-points of its own for the field's response): 1.9 min on 16 vCPUs (Intel Xeon)."]}}